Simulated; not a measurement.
{"formula": "NaNiAsO4", "space_group": "R-3", "property": "magnetic ground state among collinear orders", "method": {"name": "r²SCAN+U (U = 2.4 eV on Ni)", "program": "dft", "known_error": "On oxides and halides with a U in our tests, it told rightly whether a magnet has a net moment or is an antiferromagnet in 158 of 184, missed measured ordered moments by 0.3 μB on average, and gave an order to 10 of 11 that really have none. Its competing phases and elements may have used one too. Put on one zero, their energies agreed within 0.13 meV per atom in nine of ten, but about one magnetic run in fifty ended in another state."}, "notes": ["The moments are spins alone, and a site's is that within a sphere whose radius is about 0.4 of its atom's shortest bond.", "A label such as O2 counts that element's sites, in the structure's order.", "In our tests on oxides of divalent Mn or Ni, the gap in r²SCAN with a U was mostly too narrow, by up to 1.8 eV."], "caution": "Some of these results are doubtful; see the notes after them.", "values": {"magnetic_order": "antiferromagnetic", "kind_of_order_is_decided_in_this_method": true, "net_moment_μB_per_formula_unit": 0.0, "site_moments_μB": {"Ni": [1.71, -1.71], "O2": [0.06, -0.06, 0.0]}, "list_of_orders": [{"order": "the ground state's order (spins opposed in 1/3 of the Ni–Ni pairs at 2.86 Å and none at 8.67 Å)", "energy_meV_per_magnetic_atom": -4.5}, {"order": "spins opposed in 1/3 of the Ni–Ni pairs at 2.86 Å and all at 8.67 Å", "energy_meV_per_magnetic_atom": -4.5}, {"order": "spins opposed in all of the Ni–Ni pairs at 2.86 Å and none at 8.67 Å", "energy_meV_per_magnetic_atom": -2.7}, {"order": "spins opposed in all of the Ni–Ni pairs at 2.86 Å and all at 8.67 Å", "energy_meV_per_magnetic_atom": -2.7}, {"order": "parallel spins", "energy_meV_per_magnetic_atom": 0}]}, "structure": {"cell": {"a": 4.955, "c": 26.396}, "sites": [["Na", "6c", 0, 0, 0.2129], ["Ni", "6c", 0, 0, 0.3357], ["As", "6c", 0, 0, 0.0664], ["O", "6c", 0, 0, 0.129], ["O", "18f", -0.0007, 0.3434, 0.3791]], "relaxed_in": "r²SCAN+U (U = 2.4 eV on Ni)", "starting_structure": "a calculated one from the Materials Project"}, "ground_state": {"method": "r²SCAN+U", "program": "dft", "energy_above_hull_meV_per_atom": 0}, "notes_on_the_results": {"notes": ["By their coarse meshes of k-points, the list's energies can be several meV off.", "Spins are opposed in 1/3 of the Ni–Ni pairs at 2.86 Å. The spins form (101) layers 1.4 to 2.8 Å apart, two up and two down.", "This is the lowest state found from nine collinear starts. The list's distances and energies, per Ni, are from rougher runs with fewer k-points, on the structure relaxed from parallel spins. With the full k-points, and relaxed only where that promised a gain, this state lies 4.5 meV per Ni below parallel spins. Relaxing this order promised next to no gain, so its structure is the one to which the parallel start relaxed. The list leaves out further states, from 0.0 up."]}}